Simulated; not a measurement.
{"formula": "CuTa2S4", "space_group": "P3m1", "property": "electric field gradients and quadrupole couplings", "method": {"name": "r²SCAN+rVV10", "program": "dft", "known_error": "In our tests on 74 crystals, 83 quadrupole couplings of various elements lay typically 10% from the measured ones, and within 25% four times in five, though small ones can be far off."}, "notes": ["The gradients are for atoms at rest. Vzz is the tensor's principal value of largest size. A coupling is the size of eQVzz/h, for the isotope's tabulated quadrupole moment Q (Stone, IAEA, INDC(NDS)-0833, 2021). A site's number counts its element's sites in the structure's order.", "Spin–orbit coupling is left out, which can move the gradients at and beside Ta. In our tests it moved some heavy elements' by next to nothing, and Bi's in Bi₂Se₃ by over half."], "structure": {"cell": {"a": 3.348, "c": 12.685}, "sites": [["Cu", "1a", 0, 0, 0], ["Ta", "1a", 0, 0, 0.226], ["Ta", "1b", "1/3", "2/3", 0.7053], ["S", "1a", 0, 0, 0.5863], ["S", "1a", 0, 0, 0.8282], ["S", "1b", "1/3", "2/3", 0.0997], ["S", "1b", "1/3", "2/3", 0.3457]], "relaxed_in": "r²SCAN+rVV10", "starting_structure": "a calculated one, made by putting other elements into a structure from the Materials Project or the Crystallography Open Database and relaxing it with the learned potential PET-OMat"}, "values": {"sites": {"Cu": {"Vzz_1e21_V_per_m2": -4.34, "asymmetry": 0.0, "Vzz_axis": "along c (towards a neighbouring S)", "isotope": "63Cu", "quadrupole_coupling_size_MHz": 23.1, "highest_NQR_line_MHz": 11.5}, "Ta1": {"Vzz_1e21_V_per_m2": -3.22, "asymmetry": 0.0, "isotope": "181Ta", "quadrupole_coupling_size_MHz": 247, "highest_NQR_line_MHz": 52.9}, "Ta2": {"Vzz_1e21_V_per_m2": -10.7, "asymmetry": 0.0, "isotope": "181Ta", "quadrupole_coupling_size_MHz": 816, "highest_NQR_line_MHz": 175}, "S1": {"Vzz_1e21_V_per_m2": -2.2, "asymmetry": 0.0, "isotope": "33S", "quadrupole_coupling_size_MHz": 3.7, "highest_NQR_line_MHz": 1.85}, "S2": {"Vzz_1e21_V_per_m2": 1.56, "asymmetry": 0.0, "isotope": "33S", "quadrupole_coupling_size_MHz": 2.62, "highest_NQR_line_MHz": 1.31}, "S3": {"Vzz_1e21_V_per_m2": -0.36, "asymmetry": 0.0, "isotope": "33S", "quadrupole_coupling_size_MHz": 0.61, "highest_NQR_line_MHz": 0.305}, "S4": {"Vzz_1e21_V_per_m2": -3.48, "asymmetry": 0.0, "isotope": "33S", "quadrupole_coupling_size_MHz": 5.84, "highest_NQR_line_MHz": 2.92}}}, "ground_state": {"method": "r²SCAN+rVV10", "program": "dft", "energy_above_hull_meV_per_atom": 30, "magnetic_order": "none"}, "notes_on_the_results": {"notes": ["By Löwdin's projections, Cu's d orbitals hold 9.75 electrons, and dxy + dx²−y² − (dxz + dyz)/2 − dz² is +0.07, with z along the axis of Vzz. These counts move charge from anions to cations, so they compare only between sites with like neighbours, and to about 0.03 electron. A positive imbalance makes Vzz more positive, but uneven p orbitals, which aren't counted, often outweigh it.", "At Ta1, Ta2, S1, S2, S3 and S4, a coarser mesh of k-points may change the gradient by up to a quarter, or by 0.04 × 10²¹ V/m² where it is small."]}, "run_times": {"this_property": ["r²SCAN+rVV10 single point with electric field gradients, 2 runs (7 atoms): 12 s (1,805 k-points) and 26 s (4,032 k-points) on 16 vCPUs (AMD EPYC).", "r²SCAN+rVV10 single point (7 atoms, 900 k-points): 29 s on 4 vCPUs (AMD EPYC).", "Together these used 12 vCPU-minutes."]}}